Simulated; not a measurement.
{"formula": "YZnF5", "space_group": "C2/c", "property": "Seebeck coefficient against doping and temperature", "of": {"carriers": "holes"}, "method": {"name": "Boltzmann equation at a constant relaxation time, on HSE06's bands with spin–orbit coupling, as our own script fitted them to its levels and r²SCAN's", "program": "The DFT code and BoltzTraP2 26.3.1", "known_error": "In our only tests with gaps over 1 eV in r²SCAN, on three oxides and TiCoSb, whose gaps reach 2.2 eV, it fell short of all 14 measured coefficients, typically by a third."}, "notes": ["BoltzTraP2 interpolated the bands from 191 k-points that symmetry leaves distinct, and misses further points near the edges by about 1 meV.", "Each mass is that of one parabolic band with as many holes and the same conductivity or Seebeck coefficient.", "While one sign of carrier conducts, the coefficient depends on how the relaxation time changes with energy, and not on its length. The second set of values has scattering in proportion to the density of states, which in doped crystals missed measurements by more, nearly always falling short, and sometimes had the wrong sign.", "The highest power factor is sought among the dopings of 10¹⁷ to 10²¹ per cm³ that give the coefficient the carriers' own sign, and leave the Fermi level within 0.5 eV of the gap.", "Doping only moves the Fermi level in the static crystal's bands, which is crude at 10²¹ per cm³. Phonon drag and polarons are left out, and whether the crystal can be so doped or so heated isn't calculated.", "The remaining notes are on the crystal's structure and ground state.", "The gap of a halide in r²SCAN is typically 25 to 35% too narrow, by our tests."], "caution": "Some of these results are doubtful; see the notes after them.", "structure": {"cell": {"a": 8.953, "b": 6.641, "c": 7.505, "beta": 114.47}, "sites": [["Y", "4e", 0, 0.4451, 0.25], ["Zn", "4a", 0, 0, 0], ["F", "4e", 0, 0.1073, 0.25], ["F", "8f", 0.0108, 0.3134, 0.9648], ["F", "8f", 0.2391, 0.0275, 0.6247]], "relaxed_in": "r²SCAN", "starting_structure": "a calculated one from the Alexandria database"}, "values": {"net_doping_per_cm3": [1e+18, 1e+19, 1e+20, 1e+21], "seebeck_coefficient_microvolt_per_K": {"300 K": [674, 475, 277, 89], "600 K": [732, 533, 335, 138], "900 K": [761, 563, 364, 164]}, "seebeck_coefficient_with_scattering_by_density_of_states_microvolt_per_K": {"300 K": [661, 463, 267, 82], "600 K": [719, 520, 322, 123], "900 K": [744, 546, 347, 146]}, "seebeck_coefficient_by_axis_microvolt_per_K": {"best conducting": {"300 K": [674, 476, 278, 89], "600 K": [731, 532, 334, 136], "900 K": [758, 560, 361, 160]}, "second": {"300 K": [673, 475, 277, 88], "600 K": [733, 534, 336, 140], "900 K": [764, 565, 367, 168]}, "third": {"300 K": [626, 429, 240, 150], "600 K": [920, 724, 533, 376], "900 K": [1012, 816, 617, 408]}}, "conductivity_over_relaxation_time_1e18_per_ohm_m_s": {"300 K": [0.019, 0.19, 1.8, 18], "600 K": [0.017, 0.17, 1.7, 16], "900 K": [0.016, 0.16, 1.6, 15]}, "conductivity_over_relaxation_time_by_axis_1e18_per_ohm_m_s": {"best conducting": {"300 K": [0.038, 0.38, 3.8, 37], "600 K": [0.036, 0.36, 3.6, 34], "900 K": [0.032, 0.32, 3.2, 30]}, "second": {"300 K": [0.017, 0.17, 1.7, 16], "600 K": [0.016, 0.16, 1.6, 15], "900 K": [0.015, 0.15, 1.5, 14]}, "third": {"300 K": [5.5e-05, 0.00055, 0.005, 0.038], "600 K": [7.7e-05, 0.00077, 0.0078, 0.11], "900 K": [0.00021, 0.0021, 0.022, 0.29]}}, "fermi_level_below_the_valence_band_top_eV": {"300 K": [-0.15, -0.09, -0.02, 0.08], "600 K": [-0.33, -0.21, -0.09, 0.06], "900 K": [-0.54, -0.36, -0.18, 0.03]}, "conductivity_mass_in_electron_masses": {"300 K": [1.5, 1.5, 1.5, 1.6], "600 K": [1.6, 1.6, 1.6, 1.7], "900 K": [1.8, 1.8, 1.8, 1.9]}, "seebeck_mass_in_electron_masses": {"300 K": [4.0, 4.0, 3.9, 3.1], "600 K": [3.2, 3.2, 3.1, 2.7], "900 K": [2.6, 2.6, 2.6, 2.3]}, "highest_power_factor_over_relaxation_time_1e10_W_per_m_K2_s": {"300 K": 19, "600 K": 33, "900 K": 40}, "doping_at_that_power_factor_per_cm3": {"300 K": 4e+20, "600 K": 6e+20, "900 K": 8e+20}, "seebeck_coefficient_at_that_power_factor_microvolt_per_K": {"300 K": 167, "600 K": 177, "900 K": 185}, "gap_of_these_bands_eV": 7.7}, "ground_state": {"method": "r²SCAN", "program": "dft", "energy_above_hull_meV_per_atom": 65, "magnetic_order": "none"}, "notes_on_the_results": {"notes": ["The bands are r²SCAN's, corrected by a fit to HSE06's own levels at 39 k-points. Near the edges the fit misses a point that is left out of it by about 4 meV, on average.", "The bands have a gap of 7.70 eV, against a gap of 5.92 eV in r²SCAN with spin–orbit coupling.", "Within 0.3 eV of their top, the valence bands have maxima at the zone-boundary point k = (1, 0, 0) (one valley). Here k is in the reciprocal axes of the conventional cell. Valleys with a barrier of under 15 meV between them count as one.", "The values without an axis are for grains of all orientations side by side. In so low a symmetry the axes are the conductivity's principal ones, which are found anew at each doping and temperature. It can conduct under 5% as well along the third as it does at best, so the coefficient there is of little use."]}, "run_times": {"this_property": ["r²SCAN+SOC single point with band energies, 5 runs (14 atoms, 48 k-points): from 5 s (bands at 8 k-points) to 15 s (bands at 70 k-points) on 16 vCPUs (AMD EPYC), summing to 50 s.", "Gaussian-process model of a hybrid's correction to the bands, 3 runs: 1 to 2 s each on 4 vCPUs (AMD EPYC), summing to 4 s.", "HSE06+SOC single point with band energies, 2 runs (14 atoms, 18 k-points, light settings): 70 s (bands at 18 k-points) and 1.7 min (bands at 13 k-points) on 16 vCPUs.", "BoltzTraP2, band interpolation and Boltzmann transport (14 atoms, 5 bands, 191 irreducible k-points): 4 s on 4 vCPUs (AMD EPYC).", "BoltzTraP2, band interpolation and search for valleys (14 atoms, 5 bands, 191 irreducible k-points): 2 s on 4 vCPUs (AMD EPYC).", "Together these used 60 vCPU-minutes."]}}